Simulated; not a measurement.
{"formula": "SrLa2SnN4", "space_group": "Cmcm", "property": "relaxed structure and formation energy", "method": {"name": "r²SCAN", "program": "dft", "known_error": "On compounds other than oxides and halides in our tests, it missed measured formation enthalpies by 0.06 eV per atom and volumes by 1.6% on average. Its competing phases and elements may have used any of our builds. Put on one zero, their energies agreed within 0.13 meV per atom in nine of ten, but about one magnetic run in fifty ended in another state."}, "notes": ["A learned potential took the relaxation's first steps, and DFT finished it. No distortion of lower symmetry was looked for, except any that an order of spins or orbitals brings, so the crystal may be unstable against one.", "The values with spin–orbit coupling rest on a further run, with no atom moved. All the others leave it out.", "The hull is built from a list of measured and predicted phases of these elements, in the same method. Most of those were relaxed by a learned potential and then loosely by DFT, which in a few left the potential's cell as it was.", "A label such as N1 counts that element's sites, in the structure's order.", "Our list of phases has no other structure of this formula, so none was compared."], "structure": {"cell": {"a": 3.638, "b": 12.597, "c": 12.733}, "sites": [["Sr", "4c", 0, 0.1053, 0.25], ["La", "8f", 0, 0.3707, 0.0334], ["Sn", "4c", 0, 0.837, 0.25], ["N", "4a", 0, 0, 0], ["N", "4c", 0, 0.4331, 0.25], ["N", "8f", 0, 0.2617, 0.6224]], "relaxed_in": "r²SCAN", "before_relaxation": {"source": "a calculated one from the Alexandria database", "space_group": "Cmcm", "cell": {"a": 3.657, "b": 12.658, "c": 12.752}, "sites": [["Sr", "4c", 0, 0.1051, 0.25], ["La", "8f", 0, 0.3709, 0.0331], ["Sn", "4c", 0, 0.8375, 0.25], ["N", "4a", 0, 0, 0], ["N", "4c", 0, 0.4352, 0.25], ["N", "8f", 0, 0.2613, 0.621]]}}, "values": {"formation_energy_eV_per_atom": -0.939, "energy_above_hull_meV_per_atom": 73, "cohesive_energy_eV_per_atom": 4.95, "band_gap_eV": 0.83, "gap_is_direct": false, "least_direct_gap_eV": 1.36, "density_g_per_cm3": 6.15, "volume_Å3_per_atom": 18.23, "magnetic_order": "none", "formation_energy_with_spin_orbit_eV_per_atom": -0.938, "band_gap_with_spin_orbit_eV": 0.78, "least_direct_gap_with_spin_orbit_eV": 1.35, "dimensions_of_bonding": 3, "is_polar": false, "nearest_neighbours_Å": {"Sn–N": 2.05, "La–N": 2.41, "Sr–N": 2.83}, "neighbours": {"Sr": "8 N (2 at 2.83, 4 at 2.96 and 2 at 3.45 Å) and 3 Sn (1 at 3.38 and 2 at 3.44 Å) [1 more N at 4.13 Å]", "La": "6 N at 2.41 to 2.87 Å, 2 Sn at 3.33 Å and 5 La (1 at 3.37 and 4 at 3.64 Å) [LaN₆ octahedron, uneven bonds, angles 77 to 103°]", "Sn": "4 N (2 at 2.05 and 2 at 2.19 Å) and 4 La at 3.33 Å [SnN₄ tetrahedron, angles 105 to 113°]", "N1": "4 La at 2.48 Å and 2 Sr at 3.45 Å", "N2": "2 Sn at 2.19 Å (113° apart), 2 Sr at 2.83 Å and 2 La at 2.87 Å", "N3": "1 Sn at 2.05 Å, 3 La (1 at 2.41 and 2 at 2.72 Å) and 2 Sr at 2.96 Å"}, "shortest_distances_of_other_pairs_Å": {"Sr–Sr": 3.64, "Sn–Sn": 3.64}, "lowest_mixture_of_other_formulas": [{"formula": "LaN", "space_group": "I4mm", "share_of_atoms": 0.5, "formation_energy_eV_per_atom": -1.531, "structure_is_from": "our own calculations"}, {"formula": "SrSnN2", "space_group": "P2_12_12_1", "share_of_atoms": 0.5, "formation_energy_eV_per_atom": -0.494, "structure_is_from": "our own calculations"}], "energy_above_that_mixture_meV_per_atom": 73}, "notes_on_the_results": {"notes": ["Through its 8 N, Sr shares faces with 2 Sr, edges with 10 La and 3 Sn, and corners with 2 Sr, 4 La and 2 Sn. Through its 6 N, La shares edges with 5 Sr, 5 La and 2 Sn, and corners with 2 Sr, 3 La (La–N–La 148 to 180°) and 1 Sn. Through its 4 N, Sn shares edges with 3 Sr and 4 La, and corners with 2 Sr, 2 La and 2 Sn (Sn–N–Sn 113°).", "The formation energy is relative to fcc Sr (ferromagnetic in r²SCAN, unlike the real metal; the moments lower that metal by about 8 meV per Sr atom), double hcp La, grey Sn and N₂ molecules.", "The LaN in the mixture lies 12 meV per atom below a measured form, which is in space group Fm-3m (COD 1537959).", "No moments survive from a start with parallel spins.", "The band gap is indirect, from the zone-boundary point k = (0.5, 0.5, 0) to Γ. The least direct gap lies at Γ. Here k is in the reciprocal axes of the conventional cell.", "At its size, the gap in r²SCAN is typically 20 to 40% too narrow, by our tests, and can be under half the real one."]}, "run_times": {"relaxation_and_ground_state": ["The learned potential PET-MAD, first guess at the structure, which DFT may not use (16 atoms): 9 s on 4 vCPUs (AMD EPYC).", "r²SCAN single point, 4 runs (16 atoms): from 7 s (48 k-points) to 32 s (192 k-points) on 4 vCPUs (AMD EPYC), summing to 85 s.", "r²SCAN relaxation (16 atoms, 80 k-points, 6 steps): 12 s on 16 vCPUs (AMD EPYC).", "r²SCAN single point with band energies (16 atoms, 80 k-points, bands at 118 k-points): 19 s on 16 vCPUs (AMD EPYC).", "r²SCAN single point with band energies (16 atoms, 80 k-points, bands at 31 k-points): 24 s on 4 vCPUs (AMD EPYC).", "r²SCAN+SOC single point with band energies (16 atoms, 48 k-points, bands at 9 k-points): 19 s on 16 vCPUs (AMD EPYC).", "Together these used 21 vCPU-minutes."]}}